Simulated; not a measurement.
{"material": "amorphous Si₅₇B₂₃La₂₀ oxide", "family": "silicate glasses and oxynitrides", "design": {"base": "Si", "second": "La", "second_percent": 20, "third": "B", "third_percent": 23, "fourth": null, "fourth_percent": 0, "nitrogen": 0}, "nominal_atomic_percent": {"B": 8.26, "La": 7.18, "O": 64.09, "Si": 20.47}, "method": "One cell of this glass, which learned potentials quenched from the melt and DFT then relaxed. One cell's values scatter about the glass's. Springs kept the hot anions from pairing. So fast a quench leaves more disorder than a real glass has, and the composition may really crystallise or unmix. VASP then calculated the cells in r²SCAN+rVV10 at one k-point, without spin. A cell counts as relaxed if no force is over 0.15 eV/Å. A learned potential proposes how the ions follow a strain or a field, and directions in which it slides are pinned. That can leave one cell's modulus a fifth too high. The moduli are Voigt's averages, an upper bound. Neighbours are counted within 1.32 times the cation's usual distance to its three nearest anions, and their means are over the cations. The mean bond length averages each kind of bond's median. The formation energy is from the elements' crystals and molecules, whose runs had their own cutoff and k-meshes, with no correction. The electrons' responses are plain r²SCAN's. The spectrum is of independent electrons on a finer mesh, with the empty bands raised by HSE06's shift. Tauc's line is fitted where α is 30,000 to 200,000 per cm, and no gap is given where it ends well below the cells' lowest transitions. The index is at 633 nm, from ε∞ in a finite field, with that spectrum's dispersion.", "check_against_measurements": {"summary": "Against measurements on dense films and bulk glasses of oxides and oxynitrides, this method's mean error, and its root-mean-square error in a change, were: density 1% low and 5% (45 cases); Young's modulus 18% low and 21% (29 cases); index 1% high and 3% (34 cases); dielectric constant κ 3% low and 37% (76 cases); Tauc gap 13% low and 23% (31 cases, and 1 with no value). Over amorphous materials of all sorts, they were 1% high and 2% for 50 bond lengths, and 1% high and 13% for 53 coordination numbers. No formation energy or thermal conductivity was compared.", "properties": {"density": {"bar": "met", "least_change_taken_as_resolved": "12%"}, "Young's modulus": {"bar": "missed, with an error in a change of 21% (23% among films), against a bar of 11% and 64% for predicting no change", "least_change_taken_as_resolved": "26%"}, "refractive index": {"bar": "missed, with an error in a change of 4.1% among films, against a bar of 3.5% and 19% for predicting no change", "least_change_taken_as_resolved": "7%"}, "dielectric constant κ": {"bar": "missed, with an error in a change of 37% (45% among films), against a bar of 15% and 90% for predicting no change", "least_change_taken_as_resolved": "45%"}, "Tauc gap": {"bar": "missed, with an error in a change of 23%, against a bar of 9% and 39% for predicting no change", "least_change_taken_as_resolved": "26%"}, "mean bond length": {"bar": "missed, with an error in a change of 2.7% among films, against a bar of 2% and 22% for predicting no change", "least_change_taken_as_resolved": "4%"}, "mean coordination number": {"bar": "missed, with an error in a change of 13% (15% among films), against a bar of 10% and 69% for predicting no change", "least_change_taken_as_resolved": "17%"}}}, "atoms_in_the_cell": {"B": 8, "La": 8, "O": 66, "Si": 21}, "density_g_per_cm3": 3.242, "youngs_modulus_gpa": 49.0, "mean_coordination": 4.351, "mean_bond_length_angstrom": 1.882, "formation_energy_ev_per_atom": -3.054, "static_dielectric_constant": 7.512, "refractive_index": 1.616, "tauc_gap_ev": 6.718, "bulk_modulus_gpa": 32.446, "shear_modulus_gpa": 19.627, "electronic_dielectric_constant": 2.578, "hse06_gap_between_levels_at_gamma_ev": 5.628, "failures": [], "structure_from_the_learned_potential": {"cubic_cell_side_angstrom": 11.348, "positions_angstrom": {"B": [[2.075, 2.459, 7.165], [0.265, 6.503, 3.742], [10.309, 10.681, 1.71], [2.229, 0.209, 1.2], [9.762, 3.3, 8.227], [0.326, 10.988, 10.995], [5.532, 8.25, 7.456], [4.159, 3.351, 6.137]], "La": [[4.877, 4.114, 2.5], [1.482, 10.533, 6.895], [9.659, 9.082, 5.4], [10.375, 5.273, 5.976], [9.07, 2.783, 2.107], [2.682, 6.713, 5.198], [7.859, 7.752, 9.293], [9.063, 6.863, 1.456]], "O": [[3.902, 4.668, 6.55], [4.854, 10.815, 5.574], [2.559, 1.259, 1.992], [5.016, 8.305, 8.847], [6.973, 1.573, 10.169], [2.497, 6.316, 7.805], [1.316, 1.415, 7.322], [7.938, 10.011, 4.417], [2.845, 10.367, 1.49], [10.342, 6.941, 3.891], [3.125, 9.59, 10.336], [5.437, 10.772, 9.965], [1.93, 5.345, 1.066], [9.718, 3.522, 4.488], [9.224, 6.14, 10.296], [10.265, 4.572, 8.451], [9.955, 0.952, 4.987], [0.702, 3.133, 1.767], [1.272, 7.137, 2.986], [10.814, 10.326, 0.498], [0.794, 5.477, 4.496], [3.83, 4.415, 9.219], [9.057, 2.675, 9.148], [6.449, 7.393, 2.244], [7.406, 8.279, 0.11], [2.445, 7.843, 0.8], [0.355, 6.486, 9.263], [10.864, 0.367, 2.457], [5.254, 3.107, 5.395], [10.453, 10.38, 7.269], [6.355, 9.522, 7.32], [4.807, 3.797, 0.293], [9.282, 1.533, 0.149], [4.384, 1.906, 9.791], [4.949, 8.76, 3.851], [3.328, 2.351, 6.51], [2.315, 3.196, 10.956], [5.907, 0.842, 7.822], [7.897, 0.915, 2.846], [7.729, 2.291, 5.724], [9.276, 9.963, 2.235], [9.655, 8.9, 9.218], [8.745, 6.962, 6.578], [0.241, 10.405, 4.691], [6.894, 7.127, 4.756], [6.333, 7.017, 7.396], [1.581, 8.753, 8.311], [2.889, 3.443, 3.354], [8.891, 0.057, 9.238], [6.9, 3.728, 3.567], [8.574, 4.842, 1.577], [1.744, 3.75, 7.65], [4.599, 6.163, 3.772], [4.839, 8.768, 0.702], [0.414, 7.154, 6.607], [6.702, 10.053, 2.02], [11.272, 4.392, 10.894], [4.583, 8.209, 6.368], [9.985, 2.865, 6.932], [0.103, 10.929, 9.652], [7.249, 4.842, 6.034], [0.966, 1.689, 4.049], [2.676, 9.167, 5.121], [1.391, 0.345, 0.129], [3.949, 10.494, 7.925], [11.221, 6.989, 0.782]], "Si": [[7.26, 6.467, 6.177], [1.783, 2.424, 2.834], [11.224, 0.476, 4.063], [7.895, 10.69, 2.949], [3.293, 9.151, 0.535], [8.602, 1.414, 10.087], [1.12, 7.274, 8.076], [5.386, 10.841, 7.11], [10.102, 10.385, 8.851], [6.817, 3.502, 5.137], [2.973, 4.782, 7.927], [4.259, 9.34, 5.19], [5.703, 7.333, 3.682], [1.205, 4.012, 0.461], [4.35, 9.715, 9.324], [10.597, 5.455, 9.853], [5.675, 0.974, 9.468], [1.327, 6.847, 1.348], [3.872, 3.321, 10.456], [6.348, 8.718, 1.225], [9.336, 2.338, 5.506]]}}, "structure_relaxed_by_dft": {"cubic_cell_side_angstrom": 11.335, "positions_angstrom": {"B": [[2.051, 2.487, 7.156], [0.255, 6.473, 3.744], [10.293, 10.67, 1.704], [2.231, 0.223, 1.207], [9.751, 3.282, 8.247], [0.328, 10.982, 10.982], [5.513, 8.225, 7.446], [4.145, 3.358, 6.119]], "La": [[4.867, 4.06, 2.496], [1.486, 10.559, 6.884], [9.69, 9.046, 5.403], [10.364, 5.234, 5.991], [9.074, 2.774, 2.107], [2.682, 6.716, 5.174], [7.831, 7.731, 9.277], [9.059, 6.869, 1.453]], "O": [[3.902, 4.683, 6.531], [4.871, 10.804, 5.558], [2.552, 1.271, 2.012], [4.991, 8.289, 8.834], [6.969, 1.565, 10.171], [2.492, 6.348, 7.77], [1.276, 1.452, 7.319], [7.939, 9.945, 4.415], [2.853, 10.368, 1.49], [10.318, 6.919, 3.879], [3.107, 9.571, 10.331], [5.406, 10.769, 9.961], [1.933, 5.335, 1.057], [9.701, 3.497, 4.504], [9.211, 6.136, 10.277], [10.256, 4.562, 8.441], [9.944, 0.928, 5.004], [0.697, 3.134, 1.764], [1.267, 7.104, 2.989], [10.814, 10.303, 0.503], [0.785, 5.457, 4.512], [3.814, 4.442, 9.209], [9.077, 2.668, 9.196], [6.473, 7.41, 2.239], [7.412, 8.308, 0.1], [2.468, 7.829, 0.835], [0.364, 6.487, 9.239], [10.835, 0.375, 2.458], [5.239, 3.109, 5.374], [10.455, 10.374, 7.248], [6.356, 9.498, 7.321], [4.811, 3.803, 0.282], [9.279, 1.464, 0.176], [4.38, 1.922, 9.76], [4.943, 8.743, 3.836], [3.305, 2.363, 6.498], [2.313, 3.181, 10.937], [5.917, 0.841, 7.815], [7.912, 0.911, 2.891], [7.701, 2.258, 5.715], [9.261, 9.945, 2.232], [9.643, 8.873, 9.169], [8.738, 6.938, 6.579], [0.258, 10.391, 4.674], [6.874, 7.097, 4.754], [6.311, 6.984, 7.389], [1.581, 8.775, 8.293], [2.867, 3.463, 3.378], [8.872, 0.05, 9.206], [6.903, 3.721, 3.555], [8.609, 4.835, 1.568], [1.731, 3.792, 7.623], [4.595, 6.147, 3.735], [4.846, 8.764, 0.695], [0.39, 7.177, 6.583], [6.688, 10.072, 2.022], [11.265, 4.391, 10.869], [4.578, 8.197, 6.346], [9.939, 2.838, 6.95], [0.092, 10.923, 9.639], [7.253, 4.813, 6.035], [0.941, 1.707, 4.055], [2.671, 9.164, 5.113], [1.39, 0.354, 0.136], [3.948, 10.487, 7.905], [11.219, 6.984, 0.769]], "Si": [[7.251, 6.439, 6.174], [1.772, 2.437, 2.848], [11.204, 0.475, 4.059], [7.891, 10.668, 2.968], [3.297, 9.144, 0.544], [8.597, 1.388, 10.094], [1.111, 7.297, 8.05], [5.4, 10.828, 7.098], [10.09, 10.367, 8.83], [6.809, 3.484, 5.127], [2.971, 4.816, 7.907], [4.256, 9.338, 5.172], [5.703, 7.32, 3.664], [1.206, 4.003, 0.452], [4.326, 9.704, 9.313], [10.59, 5.461, 9.832], [5.668, 0.979, 9.459], [1.334, 6.836, 1.348], [3.867, 3.331, 10.432], [6.353, 8.734, 1.219], [9.312, 2.309, 5.52]]}}, "run_times": ["melt and quench on the learned potential PET-MAD-S 1.6 (with VASP's single points, to correct its pressure), 6 runs (103 atoms): 3,793 to 8,701 s each on 4 vCPUs (AMD EPYC, Intel Xeon).", "r²SCAN+rVV10 relaxation in VASP, 6 runs (103 atoms): 337 to 1,125 s each on 16 vCPUs (AMD EPYC, Intel Xeon).", "r²SCAN response to a field in VASP, 4 runs (103 atoms): 2,185 to 2,773 s each on 16 vCPUs (AMD EPYC).", "r²SCAN response to a field in VASP (again, by damped steps, as the Born charges had missed their sum rule), 2 runs (103 atoms): 2,764 to 8,833 s each on 16 vCPUs (AMD EPYC).", "r²SCAN+rVV10 force constants in VASP, 4 runs (103 atoms): 484 to 867 s each on 16 vCPUs (AMD EPYC, Intel Xeon).", "r²SCAN+rVV10 elastic constants in VASP, 6 runs (103 atoms): 901 to 2,126 s each on 16 vCPUs (AMD EPYC).", "HSE06 levels in VASP, 4 runs (103 atoms): 226 to 323 s each on 16 vCPUs (AMD EPYC).", "r²SCAN optical spectrum in VASP, 4 runs (103 atoms): 789 to 1,058 s each on 16 vCPUs (AMD EPYC)."]}